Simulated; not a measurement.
{"material": "amorphous Si₂₉Sb₉Sn₈Te₅₄", "family": "selector and phase-change alloys", "design": {"base": "Te", "second": "Si", "second_percent": 29, "third": "Sn", "third_percent": 8, "fourth": "Sb", "fourth_percent": 9}, "nominal_atomic_percent": {"Sb": 9.0, "Si": 29.0, "Sn": 8.0, "Te": 54.0}, "method": "One cell of this glass, which learned potentials quenched from the melt and DFT then relaxed. One cell's values scatter about the glass's. The melts were cooled under a load, which was chosen to bring six trial glasses near their measured densities. So fast a quench leaves more disorder than a real glass has, and the composition may really crystallise or unmix. VASP then calculated the cells in r²SCAN+rVV10 at one k-point, without spin. A cell counts as relaxed if no force is over 0.15 eV/Å. A learned potential proposes how the ions follow a strain or a field, and directions in which it slides are pinned. That can leave one cell's modulus a fifth too high. The moduli are Voigt's averages, an upper bound. Neighbours are counted within 0.4 Å of the sum of their covalent radii but not across four-membered rings, and their means are over the atoms. The mean bond length averages each kind of bond's median. The formation energy is from the elements' crystals and molecules, whose runs had their own cutoff and k-meshes, with no correction. The electrons' responses are plain r²SCAN's. The spectrum is of independent electrons on a finer mesh, with the empty bands raised by HSE06's shift. Tauc's line is fitted where α is 100,000 to 400,000 per cm. The index is at 1550 nm, from that spectrum alone. The index leaves out the defects' absorption, below the Tauc gap or under 0.25 eV in r²SCAN. A nearly gapless cell's index can be a fifth from the others'.", "check_against_measurements": {"summary": "Against measurements on chalcogenide films and glasses, this method's mean error, and its root-mean-square error in a change, were: density 3% low and 4% (32 cases, and 1 with no value); Young's modulus 14% low and 20% (32 cases); index 7% high and 11% (18 cases); dielectric constant κ 4% high and 24% (8 cases, and 2 with no value); Tauc gap 22% low and 29% (27 cases). Over amorphous materials of all sorts, they were 1% high and 2% for 50 bond lengths, and 1% high and 13% for 53 coordination numbers. Between like materials the Tauc gap did no better than predicting no change. There were too few cases to judge dielectric constant κ. No formation energy or thermal conductivity was compared.", "properties": {"density": {"bar": "met", "least_change_taken_as_resolved": "10%"}, "Young's modulus": {"bar": "missed, with an error in a change of 20%, against a bar of 13% and 44% for predicting no change", "least_change_taken_as_resolved": "22%"}, "refractive index": {"bar": "missed, with an error in a change of 11%, against a bar of 3.5% and 22% for predicting no change", "least_change_taken_as_resolved": "13%"}, "mean bond length": {"bar": "missed, with an error in a change of 2.7% among films, against a bar of 2% and 22% for predicting no change", "least_change_taken_as_resolved": "4%"}, "mean coordination number": {"bar": "missed, with an error in a change of 13% (15% among films), against a bar of 10% and 69% for predicting no change", "least_change_taken_as_resolved": "17%"}}, "failed": {"Tauc gap, between like materials": "an error in a change of 29%, against a bar of 9% and 24% for predicting no change"}}, "atoms_in_the_cell": {"Sb": 8, "Si": 29, "Sn": 8, "Te": 54}, "density_g_per_cm3": 4.805, "youngs_modulus_gpa": 20.731, "mean_coordination": 2.808, "mean_bond_length_angstrom": 2.628, "formation_energy_ev_per_atom": 0.003, "bulk_modulus_gpa": 15.789, "shear_modulus_gpa": 8.09, "failures": [], "structure_from_the_learned_potential": {"cubic_cell_side_angstrom": 14.867, "positions_angstrom": {"Sb": [[6.261, 1.857, 13.047], [5.839, 2.931, 5.414], [3.72, 11.078, 1.614], [4.383, 8.357, 2.412], [0.432, 2.28, 0.947], [3.982, 5.993, 8.115], [3.16, 3.491, 0.971], [8.373, 7.396, 13.118]], "Si": [[11.61, 1.534, 7.065], [3.63, 6.236, 5.489], [10.611, 8.509, 6.464], [2.324, 1.649, 14.216], [8.467, 0.841, 12.148], [3.216, 2.652, 5.355], [4.181, 10.631, 13.888], [12.035, 9.814, 0.871], [1.099, 4.302, 12.221], [2.818, 8.275, 4.536], [2.41, 13.039, 9.828], [6.426, 10.122, 11.495], [3.125, 0.7, 4.029], [7.488, 4.125, 13.256], [4.005, 1.215, 1.896], [12.499, 8.505, 7.808], [11.359, 0.912, 0.039], [9.842, 3.915, 13.237], [11.455, 3.179, 5.401], [1.437, 7.279, 11.128], [2.985, 10.665, 9.986], [11.571, 5.473, 5.811], [14.371, 0.822, 5.251], [5.247, 10.247, 9.479], [0.399, 1.048, 7.43], [11.139, 8.679, 4.187], [2.43, 10.739, 12.301], [6.606, 14.128, 3.473], [0.598, 8.385, 1.632]], "Sn": [[8.785, 5.739, 3.413], [14.148, 13.743, 0.376], [9.609, 12.311, 2.332], [10.011, 12.059, 12.386], [5.732, 9.985, 5.766], [9.856, 13.25, 8.464], [13.892, 11.067, 9.786], [4.529, 2.351, 10.593]], "Te": [[6.635, 12.343, 1.73], [12.246, 8.683, 10.252], [8.75, 13.87, 4.669], [5.664, 5.475, 4.144], [10.737, 3.264, 0.636], [9.597, 9.333, 0.552], [4.521, 14.368, 9.856], [0.755, 13.434, 7.934], [2.563, 7.105, 0.713], [6.078, 4.028, 8.035], [8.803, 9.501, 3.538], [10.244, 2.4, 11.268], [8.762, 9.466, 10.862], [6.005, 12.134, 12.975], [5.932, 8.108, 8.164], [13.571, 10.547, 6.899], [9.327, 6.301, 6.615], [9.29, 2.947, 4.193], [12.379, 14.276, 5.906], [3.383, 14.368, 0.097], [2.53, 2.349, 7.781], [0.928, 14.325, 3.694], [6.468, 1.502, 2.243], [4.778, 14.099, 5.246], [1.687, 1.84, 11.769], [5.155, 8.449, 12.971], [7.966, 13.742, 10.643], [12.008, 14.643, 2.154], [13.314, 7.661, 0.464], [7.085, 5.626, 11.264], [12.657, 11.485, 13.982], [3.214, 5.655, 12.039], [11.96, 13.229, 10.455], [13.505, 6.226, 7.206], [2.878, 10.373, 5.853], [0.637, 9.016, 12.759], [7.096, 5.529, 0.431], [1.897, 4.655, 4.557], [11.858, 6.341, 3.38], [12.56, 10.562, 3.278], [10.881, 6.132, 12.729], [13.618, 2.959, 4.12], [13.135, 0.691, 13.207], [1.792, 8.597, 8.964], [14.499, 4.441, 14.242], [9.135, 10.477, 6.315], [1.263, 13.005, 12.137], [9.37, 1.228, 7.989], [6.146, 11.933, 7.892], [14.502, 5.564, 10.618], [9.243, 14.522, 14.3], [0.893, 10.844, 1.291], [0.381, 7.79, 4.066], [13.422, 2.174, 8.742]]}}, "structure_relaxed_by_dft": {"cubic_cell_side_angstrom": 14.929, "positions_angstrom": {"Sb": [[6.212, 1.928, 13.08], [5.813, 3.003, 5.435], [3.693, 11.209, 1.609], [4.397, 8.507, 2.364], [0.668, 2.462, 1.063], [3.917, 6.163, 8.091], [3.435, 3.48, 0.846], [8.418, 7.437, 13.304]], "Si": [[11.722, 1.479, 7.104], [3.613, 6.325, 5.442], [10.646, 8.455, 6.581], [2.373, 1.654, 14.258], [8.426, 0.83, 12.209], [3.157, 2.715, 5.24], [4.182, 10.723, 13.945], [12.057, 9.846, 0.968], [1.125, 4.343, 12.244], [2.844, 8.394, 4.504], [2.465, 13.079, 9.801], [6.498, 10.167, 11.551], [3.155, 0.717, 3.955], [7.484, 4.172, 13.328], [4.127, 1.171, 1.844], [12.537, 8.466, 7.89], [11.325, 0.872, 0.007], [9.821, 3.901, 13.33], [11.561, 3.139, 5.452], [1.427, 7.341, 11.085], [3.088, 10.706, 10.062], [11.688, 5.426, 5.854], [14.462, 0.749, 5.229], [5.343, 10.248, 9.514], [0.445, 0.958, 7.386], [11.16, 8.688, 4.292], [2.426, 10.759, 12.376], [6.698, 14.124, 3.476], [0.608, 8.499, 1.579]], "Sn": [[8.87, 5.77, 3.543], [14.179, 13.803, 0.241], [9.646, 12.249, 2.53], [10.016, 12.11, 12.539], [5.663, 10.23, 5.749], [9.981, 13.265, 8.604], [13.94, 10.984, 9.957], [4.466, 2.387, 10.687]], "Te": [[6.729, 12.345, 1.707], [12.352, 8.558, 10.351], [8.754, 13.846, 4.827], [5.701, 5.56, 4.198], [10.771, 3.238, 0.645], [9.602, 9.322, 0.718], [4.48, 14.588, 9.579], [0.829, 13.38, 7.882], [2.587, 7.209, 0.679], [5.92, 4.097, 8.08], [8.775, 9.47, 3.726], [10.228, 2.39, 11.346], [8.875, 9.565, 11.012], [5.843, 12.293, 12.801], [5.967, 8.182, 8.041], [13.466, 10.631, 7.066], [9.418, 6.209, 6.701], [9.369, 2.938, 4.274], [12.458, 14.286, 5.893], [3.425, 14.406, 0.03], [2.514, 2.358, 7.663], [0.985, 14.339, 3.653], [6.59, 1.455, 2.246], [4.828, 14.205, 5.211], [1.632, 1.855, 11.825], [5.218, 8.547, 13.1], [7.944, 13.84, 10.627], [12.041, 14.62, 2.084], [13.346, 7.705, 0.513], [7.171, 5.717, 11.346], [12.642, 11.438, 14.033], [3.253, 5.679, 11.947], [12.041, 13.243, 10.636], [13.628, 6.238, 7.21], [2.799, 10.5, 5.852], [0.611, 9.025, 12.766], [7.144, 5.538, 0.484], [1.855, 4.769, 4.497], [11.867, 6.35, 3.42], [12.58, 10.6, 3.399], [10.915, 6.12, 12.919], [13.649, 2.833, 4.055], [13.071, 0.697, 13.166], [1.803, 8.744, 8.952], [14.637, 4.483, 14.299], [9.111, 10.402, 6.599], [1.338, 13.064, 12.127], [9.498, 1.162, 8.08], [6.164, 12.064, 7.979], [14.536, 5.59, 10.672], [9.162, 14.596, 14.4], [0.883, 10.975, 1.139], [0.397, 7.964, 4.036], [13.56, 2.06, 8.77]]}}, "run_times": ["melt and quench on a learned NEP in LAMMPS, and an anneal on PET-MAD-S 1.6, 6 runs (96 to 101 atoms): 1,202 to 1,680 s each on 4 vCPUs (AMD EPYC).", "r²SCAN+rVV10 relaxation in VASP, 6 runs (96 to 101 atoms): 571 to 3,922 s each on 16 vCPUs (AMD EPYC, Intel Xeon).", "r²SCAN response to a field in VASP, with no result: 129 s on 16 vCPUs (AMD EPYC).", "r²SCAN+rVV10 elastic constants in VASP, 6 runs (96 to 101 atoms): 795 to 1,534 s each on 16 vCPUs (AMD EPYC, Intel Xeon).", "HSE06 levels in VASP, 4 runs (96 to 101 atoms): 132 to 282 s each on 16 vCPUs (AMD EPYC, Intel Xeon).", "r²SCAN optical spectrum in VASP, 4 runs (96 to 101 atoms): 379 to 1,152 s each on 16 vCPUs (AMD EPYC, Intel Xeon).", "r²SCAN response to a field in VASP, 3 runs (99 to 101 atoms): 1,635 to 3,170 s each on 16 vCPUs (AMD EPYC, Intel Xeon).", "r²SCAN+rVV10 force constants in VASP, 3 runs (99 to 101 atoms): 632 to 951 s each on 16 vCPUs (AMD EPYC)."]}